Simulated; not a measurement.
{"material": "LaGaO₃/KTa₀.₂₅Nb₀.₇₅O₃ on KTa₀.₂₅Nb₀.₇₅O₃(001)", "family": "junctions of perovskite oxides", "design": {"substrate": "KTa0.25Nb0.75O3", "face": "001", "first": "LaGaO3", "second": "KTa0.25Nb0.75O3"}, "junction": "LaGaO₃/KTa₀.₂₅Nb₀.₇₅O₃ on KTa₀.₂₅Nb₀.₇₅O₃(001)", "structure": "perovskite", "substrate": "KTa₀.₂₅Nb₀.₇₅O₃", "face": "(001)", "method": {"program": "dft", "version": "0.2.0 for most permittivities and relaxations of superlattices", "settings": "PAW at 520 eV. Each layer is relaxed in r²SCAN as a strained bulk crystal. Its band edges are those of a dielectric-dependent hybrid, which is PBE0 with its share of exact exchange set once to the inverse of the layer's electronic permittivity in r²SCAN. r²SCAN adds the shifts from a finer k-mesh and from spin–orbit coupling. The potentials at the atoms of an r²SCAN superlattice line up the two layers, whose middles are held while the interfaces relax, and the barriers are the mean of its two interfaces'."}, "check_against_measurements": {"summary": "The barrier for holes was compared with five measured junctions (Schafranek et al., 2011; Treske et al., 2015; Baniecki et al., 2017; Kim et al., 2019; Hoffmann et al., 2026), which are too few for a verdict. Two of the five are photoemission values that their authors think 0.3 and 0.4 eV too small, and two more junctions were left out since laboratories disagree. Its mean error was 0.58 eV in a value, more than the measured values' mean size of 0.34 eV, and 0.43 eV in a change between two junctions, which beats predicting no change (0.73 eV) only through one of the five. Two barriers calculated as 1.1 eV were measured as 0.16 and 0.30 eV, and one calculated as −0.54 eV as 0.15 eV. HSE06, which hadn't been chosen beforehand, did better on the same five, with 0.37 eV in a value and 0.16 eV in a change. The barrier for electrons did worse than predicting no change, with a mean error of 1.2 eV on six junctions, whose values were derived from valence offsets and gaps, or from tunnelling fits that their authors call underestimates (Kim et al., 2017 and 2019; Cho et al., 2021). Alloys and the gaps are unchecked.", "properties": {"barrier for holes": {"bar": "missed, with too few cases, an error in a change of 0.43 eV, against a bar of 0.35 and 0.73 for predicting no change, and an error in a value of 0.58 eV, against a bar of 0.17", "least_change_taken_as_resolved": "0.75 eV"}}, "failed": {"barrier for electrons": "an error in a change of 0.83 eV, against a bar of 0.13 and 0.27 for predicting no change"}}, "warnings": "An alloy is one small ordered cell, the interfaces are undoped, and the atoms don't vibrate. Whether a layer could be grown, or would relax its strain, separate or take another structure, is untested. Each bulk layer keeps a centre of inversion, so a ferroelectric is calculated unpolarised. The superlattice's free planes can polarise. In five junctions with a titanate, barring their moves in the plane changed the r²SCAN line-up by up to 0.05 eV. Relaxed in the DFT code's r²SCAN, eleven alloys' lattice constants lay from 0.1% below to 0.8% above the interpolated ones, so an alloy's strains can be out by that much. Two B cations in equal amounts are in rock-salt order, whose gap may be far from a random alloy's. The layers share an AO plane at one interface and a BO₂ plane at the other, and the barriers are the mean of the two. Those planes leave no charge even where the cations' valences differ, so any electron gas is left out.", "definitions": "The barrier for electrons is the second layer's conduction edge less the first's, and that for holes is the first's valence edge less the second's. Of the four methods, the last is the result, and the only one that the check against measurements speaks of. The substrate only sets the lattice in the plane. Strain is positive under tension, against a lattice that in an alloy is interpolated linearly between calculated ones.", "barriers_from_the_first_layer_into_the_second_eV": {"r²SCAN": {"electrons": -2.196, "holes": 0.137}, "HSE06": {"electrons": -2.274, "holes": 0.083}, "dielectric-dependent hybrid": {"electrons": -2.294, "holes": -0.112}, "that hybrid with spin–orbit coupling": {"electrons": -2.316, "holes": -0.114}}, "calculated_alignment": "straddling (type I)", "layers": [{"material": "LaGaO₃", "is_an_ordered_model_of_an_alloy": false, "strains_along_the_cell_vectors_in_the_plane_percent": [2.54, 2.54], "principal_strains_in_the_plane_percent": [2.54, 2.54], "strain_along_the_growth_percent": -2.17, "mean_bonds_A": {"Ga–O": 2.004}, "mean_B_O_B_angles_degrees": {"in the plane": 159.6, "across the plane": 154.7}, "electronic_permittivity_r2scan": 4.65, "share_of_exact_exchange": 0.215, "orbitals_of_the_edges_r2scan": {"valence": {"O 2p": 0.937, "La 5p": 0.015, "La 5d": 0.034, "La 4f": 0.01}, "conduction": {"O 2s": 0.249, "O 2p": 0.105, "Ga 4s": 0.51, "La 5s": 0.013, "La 6s": 0.08, "La 5d": 0.038, "La 4f": 0.006}}, "gap_eV": {"r²SCAN": 4.051, "HSE06": 5.071, "dielectric-dependent hybrid": 5.448, "that hybrid with spin–orbit coupling": 5.449}, "structure_before_relaxing_A": {"symbols": ["O", "O", "O", "O", "O", "O", "O", "O", "O", "O", "O", "O", "Ga", "Ga", "Ga", "Ga", "La", "La", "La", "La"], "cell": [[5.649, 0.0, 0.0], [0.0, 5.649, 0.0], [0.0, 0.0, 7.673583]], "positions": [[1.271025, 1.553475, -0.191862], [4.095525, 1.271025, 0.191862], [1.553475, 4.377975, -0.191862], [4.377975, 4.095525, 0.191862], [0.282417, 0.0, 1.918396], [2.542083, 2.8245, 1.918396], [1.271025, 1.553475, 4.028653], [4.095525, 1.271025, 3.64493], [1.553475, 4.377975, 4.028653], [4.377975, 4.095525, 3.64493], [-0.282417, 0.0, 5.755187], [3.106917, 2.8245, 5.755187], [0.0, 0.0, 0.0], [2.8245, 2.8245, 0.0], [0.0, 0.0, 3.836791], [2.8245, 2.8245, 3.836791], [2.8245, 0.0, 1.918396], [0.0, 2.8245, 1.918396], [2.8245, 0.0, 5.755187], [0.0, 2.8245, 5.755187]]}, "structure_after_relaxing_A": {"symbols": ["O", "O", "O", "O", "O", "O", "O", "O", "O", "O", "O", "O", "Ga", "Ga", "Ga", "Ga", "La", "La", "La", "La"], "cell": [[5.649, 0.0, 0.0], [0.0, 5.649, 0.0], [0.0, 0.0, 7.621019]], "positions": [[1.272977, 1.557922, 7.323836], [4.097477, 1.266578, 0.297183], [1.551523, 4.382422, 7.323836], [4.376023, 4.091078, 0.297183], [0.421153, 0.07878, 1.905255], [2.403347, 2.90328, 1.905255], [1.272977, 1.557922, 4.107692], [4.097477, 1.266578, 3.513327], [1.551523, 4.382422, 4.107692], [4.376023, 4.091078, 3.513327], [5.227847, -0.07878, 5.715764], [3.245653, 2.74572, 5.715764], [0.0, 0.0, 0.0], [2.8245, 2.8245, 0.0], [0.0, 0.0, 3.81051], [2.8245, 2.8245, 3.81051], [2.854584, -0.15298, 1.905255], [-0.030084, 2.67152, 1.905255], [2.794416, 0.15298, 5.715764], [0.030084, 2.97748, 5.715764]]}}, {"material": "KTa₀.₂₅Nb₀.₇₅O₃", "is_an_ordered_model_of_an_alloy": true, "strains_along_the_cell_vectors_in_the_plane_percent": [0.0, 0.0], "principal_strains_in_the_plane_percent": [0.0, 0.0], "strain_along_the_growth_percent": 0.01, "mean_bonds_A": {"Ta–O": 1.996, "Nb–O": 1.998}, "mean_B_O_B_angles_degrees": {"in the plane": 180.0, "across the plane": 180.0}, "electronic_permittivity_r2scan": 5.52, "share_of_exact_exchange": 0.181, "orbitals_of_the_edges_r2scan": {"valence": {"O 2p": 1.0}, "conduction": {"Ta 5d": 0.015, "Nb 4d": 0.985}}, "gap_eV": {"r²SCAN": 1.993, "HSE06": 2.881, "dielectric-dependent hybrid": 3.043, "that hybrid with spin–orbit coupling": 3.019}, "structure_before_relaxing_A": {"symbols": ["O", "O", "O", "O", "O", "O", "O", "O", "O", "O", "O", "O", "Ta", "Nb", "Nb", "Nb", "K", "K", "K", "K"], "cell": [[5.649, 0.0, 0.0], [0.0, 5.649, 0.0], [0.0, 0.0, 7.989]], "positions": [[1.271025, 1.553475, -0.199722], [4.095525, 1.271025, 0.199722], [1.553475, 4.377975, -0.199722], [4.377975, 4.095525, 0.199722], [0.282454, 0.0, 1.99725], [2.542046, 2.8245, 1.99725], [1.271025, 1.553475, 4.194222], [4.095525, 1.271025, 3.794778], [1.553475, 4.377975, 4.194222], [4.377975, 4.095525, 3.794778], [-0.282454, 0.0, 5.99175], [3.106954, 2.8245, 5.99175], [0.0, 0.0, 0.0], [2.8245, 2.8245, 0.0], [0.0, 0.0, 3.9945], [2.8245, 2.8245, 3.9945], [2.8245, 0.0, 1.99725], [0.0, 2.8245, 1.99725], [2.8245, 0.0, 5.99175], [0.0, 2.8245, 5.99175]]}, "structure_after_relaxing_A": {"symbols": ["O", "O", "O", "O", "O", "O", "O", "O", "O", "O", "O", "O", "Ta", "Nb", "Nb", "Nb", "K", "K", "K", "K"], "cell": [[5.649, 0.0, 0.0], [0.0, 5.649, 0.0], [1.2e-05, -1e-05, 7.989655]], "positions": [[1.411068, 1.411091, 7.989617], [4.237901, 1.411053, 4.5e-05], [1.411111, 4.237938, 7.98961], [4.237943, 4.2379, 3.8e-05], [0.0001, -1.1e-05, 1.995743], [2.8244, 2.824479, 1.997378], [1.412139, 1.412164, 3.994866], [4.236888, 1.412089, 3.99478], [1.412124, 4.236901, 3.994875], [4.236873, 4.236826, 3.994789], [5.648912, 1e-06, 5.993912], [2.824612, 2.824512, 5.992277], [0.0, 0.0, -0.0], [2.8245, 2.8245, -0.0], [6e-06, -5e-06, 3.994828], [2.824506, 2.824495, 3.994828], [2.824536, -2.1e-05, 2.000396], [-2.4e-05, 2.824503, 2.000388], [2.824476, 1.1e-05, 5.989259], [3.6e-05, 2.824488, 5.989267]]}}], "superlattice": {"thicknesses_A": {"KTa₀.₂₅Nb₀.₇₅O₃": 22.0, "LaGaO₃": 24.8}, "atoms_held": [1, 3, 6, 8, 11, 14, 17, 20, 23, 26, 29, 31, 34, 36, 39, 42, 45, 48, 51, 53, 56, 59, 63, 66, 70, 73, 76, 79, 82, 85, 89, 92, 95, 98, 102, 105, 108, 111, 115, 118], "structure_before_relaxing_A": {"symbols": ["O", "O", "O", "O", "O", "O", "O", "O", "O", "O", "O", "O", "O", "O", "O", "O", "O", "O", "O", "O", "O", "O", "O", "O", "O", "O", "O", "O", "O", "O", "O", "O", "O", "Ta", "Ta", "Ta", "Nb", "Nb", "Nb", "Nb", "Nb", "Nb", "Nb", "Nb", "K", "K", "K", "K", "K", "K", "K", "K", "K", "K", "K", "O", "O", "O", "O", "O", "O", "O", "O", "O", "O", "O", "O", "O", "O", "O", "O", "O", "O", "O", "O", "O", "O", "O", "O", "O", "O", "O", "O", "O", "O", "O", "O", "O", "O", "O", "O", "O", "O", "O", "Ga", "Ga", "Ga", "Ga", "Ga", "Ga", "Ga", "Ga", "Ga", "Ga", "Ga", "Ga", "Ga", "La", "La", "La", "La", "La", "La", "La", "La", "La", "La", "La", "La", "La"], "cell": [[5.649, 0.0, 0.0], [0.0, 5.649, 0.0], [3.3e-05, -2.8e-05, 46.739863]], "positions": [[1.411089, 1.411073, 46.739825], [1.411068, 1.411091, 7.989617], [1.41108, 1.411081, 15.979272], [4.237913, 1.411043, 7.9897], [4.237925, 1.411033, 15.979355], [1.411132, 4.23792, 46.739818], [1.411111, 4.237938, 7.98961], [1.411123, 4.237928, 15.979265], [4.237955, 4.23789, 7.989693], [4.237967, 4.23788, 15.979348], [0.0001, 5.648989, 1.995743], [0.000112, 5.648979, 9.985398], [0.000124, 5.648969, 17.975053], [2.8244, 2.824479, 1.997378], [2.824412, 2.824469, 9.987033], [2.824424, 2.824459, 17.976688], [1.412139, 1.412164, 3.994866], [1.412151, 1.412154, 11.984521], [1.412163, 1.412144, 19.974176], [4.236888, 1.412089, 3.99478], [4.2369, 1.412079, 11.984435], [4.236912, 1.412069, 19.97409], [1.412124, 4.236901, 3.994875], [1.412136, 4.236891, 11.98453], [1.412148, 4.236881, 19.974185], [4.236873, 4.236826, 3.994789], [4.236885, 4.236816, 11.984444], [4.236897, 4.236806, 19.974099], [5.648912, 1e-06, 5.993912], [5.648924, 5.648991, 13.983567], [2.824612, 2.824512, 5.992277], [2.824624, 2.824502, 13.981932], [2.824636, 2.824492, 21.971587], [0.0, -0.0, -0.0], [1.2e-05, 5.64899, 7.989655], [2.4e-05, 5.64898, 15.97931], [2.824512, 2.82449, 7.989655], [2.824524, 2.82448, 15.97931], [6e-06, 5.648995, 3.994828], [1.8e-05, 5.648985, 11.984483], [3e-05, 5.648975, 19.974138], [2.824506, 2.824495, 3.994828], [2.824518, 2.824485, 11.984483], [2.82453, 2.824475, 19.974138], [2.824536, 5.648979, 2.000396], [2.824548, 5.648969, 9.990051], [2.82456, 5.648959, 17.979706], [5.648976, 2.824503, 2.000388], [5.648988, 2.824493, 9.990043], [5.649, 2.824483, 17.979698], [2.824476, 1.1e-05, 5.989259], [2.824488, 1e-06, 13.978914], [3.6e-05, 2.824488, 5.989267], [4.8e-05, 2.824478, 13.978922], [6e-05, 2.824468, 21.968577], [1.27301, 1.557894, 23.579623], [1.27301, 1.557894, 31.200642], [1.27301, 1.557894, 38.821661], [4.09751, 1.26655, 24.173989], [4.09751, 1.26655, 31.795008], [4.09751, 1.26655, 39.416027], [4.097477, 1.266578, 0.297183], [1.551556, 4.382394, 23.579623], [1.551556, 4.382394, 31.200642], [1.551556, 4.382394, 38.821661], [4.376056, 4.091051, 24.173989], [4.376056, 4.091051, 31.795008], [4.376056, 4.091051, 39.416027], [4.376023, 4.091078, 0.297183], [0.421186, 0.078752, 25.782061], [0.421186, 0.078752, 33.40308], [0.421186, 0.078752, 41.024099], [2.40338, 2.903253, 25.782061], [2.40338, 2.903253, 33.40308], [2.40338, 2.903253, 41.024099], [1.27301, 1.557894, 27.984498], [1.27301, 1.557894, 35.605517], [1.27301, 1.557894, 43.226536], [4.09751, 1.266551, 27.390133], [4.09751, 1.26655, 35.011152], [4.09751, 1.26655, 42.632171], [1.551556, 4.382394, 27.984498], [1.551556, 4.382394, 35.605517], [1.551556, 4.382394, 43.226536], [4.376056, 4.091051, 27.390133], [4.376056, 4.091051, 35.011152], [4.376056, 4.091051, 42.632171], [5.22788, 5.570192, 21.971551], [5.22788, 5.570192, 29.59257], [5.22788, 5.570192, 37.213589], [5.22788, 5.570192, 44.834608], [3.245686, 2.745692, 29.59257], [3.245686, 2.745692, 37.213589], [3.245686, 2.745692, 44.834608], [3.3e-05, 5.648972, 23.876806], [3.3e-05, 5.648972, 31.497825], [3.3e-05, 5.648972, 39.118844], [2.824533, 2.824472, 23.876806], [2.824533, 2.824472, 31.497825], [2.824533, 2.824472, 39.118844], [2.8245, 2.8245, -0.0], [3.3e-05, 5.648972, 27.687316], [3.3e-05, 5.648972, 35.308335], [3.3e-05, 5.648972, 42.929354], [2.824533, 2.824472, 27.687316], [2.824533, 2.824472, 35.308335], [2.824533, 2.824472, 42.929354], [2.854617, 5.495992, 25.782061], [2.854617, 5.495992, 33.40308], [2.854617, 5.495992, 41.024099], [5.618949, 2.671493, 25.782061], [5.618949, 2.671493, 33.40308], [5.618949, 2.671493, 41.024099], [2.794449, 0.152952, 21.971551], [2.794449, 0.152952, 29.59257], [2.794449, 0.152952, 37.213589], [2.794449, 0.152952, 44.834608], [0.030117, 2.977453, 29.59257], [0.030117, 2.977453, 37.213589], [0.030117, 2.977453, 44.834608]]}, "structure_after_relaxing_A": {"symbols": ["O", "O", "O", "O", "O", "O", "O", "O", "O", "O", "O", "O", "O", "O", "O", "O", "O", "O", "O", "O", "O", "O", "O", "O", "O", "O", "O", "O", "O", "O", "O", "O", "O", "Ta", "Ta", "Ta", "Nb", "Nb", "Nb", "Nb", "Nb", "Nb", "Nb", "Nb", "K", "K", "K", "K", "K", "K", "K", "K", "K", "K", "K", "O", "O", "O", "O", "O", "O", "O", "O", "O", "O", "O", "O", "O", "O", "O", "O", "O", "O", "O", "O", "O", "O", "O", "O", "O", "O", "O", "O", "O", "O", "O", "O", "O", "O", "O", "O", "O", "O", "O", "Ga", "Ga", "Ga", "Ga", "Ga", "Ga", "Ga", "Ga", "Ga", "Ga", "Ga", "Ga", "Ga", "La", "La", "La", "La", "La", "La", "La", "La", "La", "La", "La", "La", "La"], "cell": [[5.649, 0.0, 0.0], [0.0, 5.649, 0.0], [3.3e-05, -2.8e-05, 46.739863]], "positions": [[1.410783, 1.400393, 46.492053], [1.411068, 1.411091, 7.989617], [1.385692, 1.406999, 15.967801], [4.237913, 1.411043, 7.9897], [4.215368, 1.406831, 15.993051], [1.388657, 4.260382, 46.480395], [1.411111, 4.237938, 7.98961], [1.386116, 4.233949, 15.967326], [4.237955, 4.23789, 7.989693], [4.215845, 4.233112, 15.993667], [0.083934, 5.651617, 1.998278], [0.000112, 5.648979, 9.985398], [0.0259, 5.641424, 17.981205], [2.743039, 2.839832, 2.014641], [2.824412, 2.824469, 9.987033], [2.759587, 2.816264, 17.968195], [1.372426, 1.415213, 4.02511], [1.412151, 1.412154, 11.984521], [1.428191, 1.361579, 20.093166], [4.211469, 1.415103, 3.966846], [4.2369, 1.412079, 11.984435], [4.200115, 1.382371, 19.915752], [1.374081, 4.251967, 4.029928], [1.412136, 4.236891, 11.98453], [1.417305, 4.253637, 20.0888], [4.210974, 4.252453, 3.970808], [4.236885, 4.236816, 11.984444], [4.18804, 4.255811, 19.915024], [5.624551, 0.005488, 6.002829], [5.648924, 5.648991, 13.983567], [2.827028, 2.827949, 6.002511], [2.824624, 2.824502, 13.981932], [2.975579, 2.818061, 21.902529], [-0.038152, 0.028033, 0.097096], [1.2e-05, 5.64899, 7.989655], [0.086809, 5.645214, 15.970497], [2.824512, 2.82449, 7.989655], [2.90875, 2.820771, 15.979131], [0.115972, 5.657869, 4.056569], [1.8e-05, 5.648985, 11.984483], [0.089047, 5.634307, 19.980306], [2.935639, 2.834645, 3.930516], [2.824518, 2.824485, 11.984483], [2.940629, 2.811069, 19.98061], [2.847509, 5.666812, 2.004866], [2.824548, 5.648969, 9.990051], [2.862232, 5.641438, 17.952936], [5.679745, 2.843023, 2.00484], [5.648988, 2.824493, 9.990043], [5.696611, 2.816338, 17.970527], [2.854581, 0.004565, 6.001355], [2.824488, 1e-06, 13.978914], [0.020241, 2.82894, 6.003503], [4.8e-05, 2.824478, 13.978922], [0.040568, 2.802443, 22.038787], [1.532709, 1.301363, 23.70558], [1.27301, 1.557894, 31.200642], [1.274241, 1.555263, 38.826372], [4.219657, 1.350696, 24.087802], [4.09751, 1.26655, 31.795008], [4.098584, 1.265546, 39.417733], [4.284821, 1.44856, 0.038859], [1.520603, 4.299985, 23.705229], [1.551556, 4.382394, 31.200642], [1.550448, 4.378665, 38.822738], [4.229857, 4.250175, 24.094291], [4.376056, 4.091051, 31.795008], [4.374214, 4.089555, 39.417472], [4.224907, 4.289759, 0.019085], [0.371736, 0.064514, 25.801589], [0.421186, 0.078752, 33.40308], [0.41097, 0.073322, 41.009249], [2.438699, 2.864089, 25.798961], [2.40338, 2.903253, 33.40308], [2.415837, 2.907227, 41.022388], [1.255578, 1.581254, 27.969724], [1.27301, 1.557894, 35.605517], [1.222531, 1.59479, 43.187257], [4.083725, 1.251363, 27.406189], [4.09751, 1.26655, 35.011152], [4.057078, 1.221135, 42.664446], [1.590705, 4.414164, 27.969369], [1.551556, 4.382394, 35.605517], [1.596507, 4.426576, 43.196783], [4.422522, 4.051063, 27.387502], [4.376056, 4.091051, 35.011152], [4.421117, 4.047303, 42.677797], [5.405802, 5.631794, 21.899459], [5.231595, 5.563608, 29.59309], [5.22788, 5.570192, 37.213589], [5.338393, 5.63012, 44.795903], [3.244521, 2.747396, 29.595915], [3.245686, 2.745692, 37.213589], [3.153528, 2.759641, 44.825133], [0.052343, 5.609973, 23.888051], [3.3e-05, 5.648972, 31.497825], [-0.00219, 5.644409, 39.108859], [2.811659, 2.793719, 23.892449], [2.824533, 2.824472, 31.497825], [2.825797, 2.820506, 39.11438], [2.839467, 2.860751, 0.060494], [-0.011204, 5.660512, 27.689663], [3.3e-05, 5.648972, 35.308335], [0.020933, 5.628472, 42.896893], [2.840927, 2.836251, 27.689492], [2.824533, 2.824472, 35.308335], [2.797386, 2.809877, 42.930622], [2.81801, 5.553169, 25.788185], [2.854617, 5.495992, 33.40308], [2.854321, 5.478685, 41.019227], [5.631154, 2.70942, 25.725861], [5.618949, 2.671493, 33.40308], [5.618417, 2.654569, 41.019611], [2.891778, -0.022646, 22.193489], [2.791953, 0.16677, 29.592618], [2.794449, 0.152952, 37.213589], [2.829907, 0.096652, 44.835611], [0.033731, 2.986829, 29.574001], [0.030117, 2.977453, 37.213589], [-0.030101, 2.895543, 44.838747]]}}, "run_times": ["r²SCAN relaxation of a strained layer in the DFT code, 4 runs (20 atoms): 31 to 97 s each on 16 vCPUs (AMD EPYC, Intel Xeon).", "r²SCAN bands and permittivity of a strained layer in the DFT code, 2 runs (20 atoms): 63 to 73 s each on 16 vCPUs (AMD EPYC).", "r²SCAN, HSE06, dielectric-dependent hybrid and spin–orbit levels of a strained layer in the DFT code, 2 runs (20 atoms): 105 to 118 s each on 16 vCPUs (AMD EPYC).", "r²SCAN relaxation of the superlattice (120 atoms): 450 s on 16 vCPUs (Intel Xeon)."]}